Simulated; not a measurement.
{"formula": "Ba5Mo2O10", "space_group": "Cc", "property": "effective masses", "method": {"name": "r²SCAN+U without spin–orbit coupling or phonons, as the bare bands' conductivity masses, averaged over each edge's carriers at 300 K", "program": "The DFT code and BoltzTraP2 26.3.1"}, "notes": ["A carrier's mass is the harmonic mean over directions.", "The distance to the next band is the least at one k-point, among the states within 0.1 eV of the edge.", "The moments are held in their order, which a real crystal may have lost at 300 K. Another order, even of nearly the same energy, can halve or double a heavy mass.", "Values are capped at 50 mₑ. A heavier mass is only rough, and the interpolation's noise can make it far too light.", "These masses can depend strongly on the U, and with the same U two codes differed by a quarter in one of our tests. Real carriers in such a crystal may hop as small polarons, which are left out.", "The remaining notes are on the crystal's structure and ground state.", "The gap in r²SCAN+U may be too narrow, but a U on Mo or W can also open a gap in a crystal that is really a metal.", "r²SCAN+U can choose the wrong magnetic order, or give one to a crystal that really has none.", "A U can give moments to a compound with one d electron that really has none, as it does the metal SrVO₃, and VO₂, whose ions really pair."], "caution": "Some of these results are doubtful; see the notes after them.", "structure": {"cell": {"a": 6.073, "b": 10.513, "c": 17.877, "beta": 90.46}, "sites": [["Ba", "4a", 0, 0, 0], ["Ba", "4a", 0.0042, -0.0027, 0.2283], ["Ba", "4a", 0.0137, 0.3365, 0.1156], ["Ba", "4a", 0.0079, 0.3164, 0.8825], ["Ba", "4a", 0.0249, 0.3458, 0.3451], ["Mo", "4a", 0.0117, 0.333, 0.5349], ["Mo", "4a", 0.4984, 0.1658, 0.1919], ["O", "4a", 0.2181, 0.4185, 0.6145], ["O", "4a", 0.2468, 0.2428, 0.4948], ["O", "4a", 0.234, 0.2732, 0.7454], ["O", "4a", 0.2493, 0.231, 0.2424], ["O", "4a", 0.2805, 0.098, 0.1085], ["O", "4a", 0.3033, 0.2594, 0.9726], ["O", "4a", 0.431, 0.4283, 0.364], ["O", "4a", 0.4908, 0.3153, 0.1175], ["O", "4a", 0.461, 0.0068, 0.2458], ["O", "4a", 0.4877, 0.0174, 0.9799]], "relaxed_in": "r²SCAN+U (U = 2.7 eV on Mo)", "starting_structure": "a guess, made by putting other elements into another crystal's structure, and relaxing or resizing it with learned potentials"}, "values": {"electron_mass_mₑ": 9.4, "electron_masses_by_direction_mₑ": {"along a": 4.1, "along b": 16, "along c": "over 50"}, "electron_density_of_states_mass_mₑ": 6.9, "effective_density_of_conduction_states_at_300_K_per_cm3": 4.6e+20, "distance_to_the_next_conduction_band_of_its_spin_eV": 0.0, "hole_mass_mₑ": 20, "hole_masses_by_direction_mₑ": {"along a": 12, "along b": 18, "along c": "over 50"}, "hole_density_of_states_mass_mₑ": 9.6, "effective_density_of_valence_states_at_300_K_per_cm3": 7.5e+20, "distance_to_the_next_valence_band_of_its_spin_eV": 0.0}, "ground_state": {"method": "r²SCAN+U", "program": "dft", "energy_above_hull_meV_per_atom": 30, "magnetic_order": "antiferromagnetic"}, "notes_on_the_results": {"notes": ["Electrons: 4.10 mₑ along a, 15.9 along b and 82 along c, with a harmonic mean of 9.41. Their density-of-states mass, with all bands and valleys, is 6.93 mₑ. At the edge's own wavevector, the next band of its spin lies 0.01 eV higher. Among the states within 0.1 eV of the edge, that vertical distance falls to zero.", "Holes: 12.2 mₑ along a, 18.0 along b and 88 along c, with a harmonic mean of 20.1. Their density-of-states mass, with all bands and valleys, is 9.63 mₑ. At the edge's own wavevector, the next band of its spin lies 0.02 eV lower. Among the states within 0.1 eV of the edge, that vertical distance falls to zero.", "The magnetic cell is twice as large as the crystal's primitive cell. That folds the bands, so the next band can be the same one, brought from another wavevector.", "The remaining notes are on the crystal's structure and ground state.", "A U works against bonds between atoms of Mo or W, and favours moments in their place: in our tests with r²SCAN, it removed the pairs of MoO₂'s measured structure, and took the real La₂Mo₂O₇ from 9 to 67 meV per atom above the hull. Here such atoms have moments and lie near enough to bond, so those moments, the structure and any gap may be false, and the crystal may seem more stable than it is."], "on_the_method": {"known_error": "We have no test on magnets or on bands as narrow as its electrons' and holes', whose masses depend strongly on the functional and the U, and whose real carriers often hop as small polarons."}}, "run_times": {"this_property": ["r²SCAN+U single point with band energies, 7 runs (68 atoms, 36 k-points, spin-polarised): from 2.5 min (bands at 14 k-points) to 13 min (bands at 160 k-points) on 16 vCPUs (AMD EPYC), summing to 57 min.", "BoltzTraP2, band interpolation and Boltzmann transport (68 atoms, 28 bands, 133 irreducible k-points): 7 s on 4 vCPUs (AMD EPYC).", "Together these used 15 vCPU-hours."]}}